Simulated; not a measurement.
{"formula": "MnTcCl6", "space_group": "C2", "property": "magnetic ground state among collinear orders", "method": {"name": "r²SCAN+U+rVV10 (U = 1.7 eV on Mn)", "program": "dft", "known_error": "On oxides and halides with a U in our tests, it told rightly whether a magnet has a net moment or is an antiferromagnet in 158 of 184, missed measured ordered moments by 0.3 μB on average, and gave an order to 10 of 11 that really have none. Its competing phases and elements may have used any of our builds. Put on one zero, their energies agreed within 0.13 meV per atom in nine of ten, but about one magnetic run in fifty ended in another state."}, "notes": ["The moments are spins alone, and a site's is that within a sphere whose radius is about 0.4 of its atom's shortest bond. That holds only a third to three quarters of a 4d or 5d ion's spin."], "caution": "Some of these results are doubtful; see the notes after them.", "values": {"magnetic_order": "antiferromagnetic", "kind_of_order_is_decided_in_this_method": true, "net_moment_μB_per_formula_unit": 0.0, "site_moments_μB": {"Mn": [4.44, -4.44], "Tc": [2.03, -2.03]}, "list_of_orders": [{"order": "the ground state's order (spins opposed in all of the Mn–Tc pairs at 3.60 Å, all of the Mn–Mn pairs at 6.14 Å and none of the Mn–Tc pairs at 6.15 Å)", "energy_meV_per_magnetic_atom": -18.5}, {"order": "Mn opposed to Tc (spins opposed in all of the Mn–Tc pairs at 3.60 Å, none of the Mn–Mn pairs at 6.14 Å and all of the Mn–Tc pairs at 6.15 Å)", "energy_meV_per_magnetic_atom": -17.4}, {"order": "spins opposed in 2/3 of the Mn–Tc pairs at 3.60 Å, all of the Mn–Mn pairs at 6.14 Å and none of the Mn–Tc pairs at 6.15 Å", "energy_meV_per_magnetic_atom": -16.3}, {"order": "parallel spins", "energy_meV_per_magnetic_atom": 0}]}, "structure": {"cell": {"a": 6.216, "b": 10.744, "c": 6.134, "beta": 109.64}, "sites": [["Mn", "2a", 0, 0, 0], ["Tc", "2a", 0, 0.6674, 0], ["Cl", "4c", 0.2266, 0.8244, 0.2406], ["Cl", "4c", 0.2387, 0.514, 0.2384], ["Cl", "4c", 0.2337, 0.6641, 0.7659]], "relaxed_in": "r²SCAN+U+rVV10 (U = 1.7 eV on Mn)", "starting_structure": "a guess, made by putting other elements into another crystal's structure, and relaxing or resizing it with learned potentials"}, "ground_state": {"method": "r²SCAN+U+rVV10", "program": "dft", "energy_above_hull_meV_per_atom": 0}, "notes_on_the_results": {"notes": ["By their coarse meshes of k-points, the list's energies can be several meV off.", "Spins are opposed in all of the Mn–Tc pairs at 3.57 Å and in all at 3.59 Å.", "This is the lowest state found from 17 collinear starts. The list's distances and energies, per Mn or Tc atom, are from rougher runs with fewer k-points, on the structure relaxed from parallel spins. With the two compared states relaxed and with the full k-points, this state lies 19.7 meV per Mn or Tc atom below parallel spins. The list leaves out further states, from −15.7 up.", "The crystal has moments on Tc, which has no U, and in our tests on such compounds the gap in r²SCAN+U+rVV10 was typically a third of HSE06's."]}}